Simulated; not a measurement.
{"formula": "Ag2Mn3Cl8", "space_group": "R-3m", "property": "orbital make-up of the electronic states", "method": {"name": "r²SCAN+U (U = 1.7 eV on Mn), with Löwdin's projections of the states", "program": "our DFT code", "known_error": "In our tests on eleven compounds of Cr to Ni, VASP's U, which acts on other orbitals than our DFT code's, gave the d states 1 to 9 points more of the valence edge, in one made the lowest empty state another band's, and moved the d states' centre up by up to 0.4 eV and the anion's p down by up to 0.6 in the five where those were compared, while another choice of orbitals often changes a share by 10 to 60% of itself."}, "notes": ["Our DFT code projects the states on free atoms' orbitals, made orthogonal by Löwdin's method, and our own script averages over energy, so counts and shares are approximate.", "A shell's centre is the mean energy of the middle 80% of its filled states, over all its element's atoms, and its marks are the means around their 10% and 90% points. Its count includes its share of the bonds, so a formally empty shell has one too.", "Energies are from the valence-band top, and states are counted down to −12 eV, or −17 for Cl 3p. A shell may have gaps between its marks, so its centre is a mean and needn't be a level. Weight in a distant band can pull a mark far out, and the centre too.", "The U lowers the filled states of the shell that it acts on and raises the empty ones, so these figures depend on its size.", "The shares of the highest filled and the lowest empty state are means over any states that are degenerate with them. Those within 0.3 eV can differ, since a flatter band nearby can outweigh that state.", "The remaining notes are on the crystal's structure and ground state.", "In our tests on five chlorides and bromides, the gap in r²SCAN with a U was up to 1.5 eV too narrow.", "r²SCAN+U can choose the wrong magnetic order, or give one to a crystal that really has none."], "caution": "Some of these results are doubtful; see the notes after them.", "structure": {"cell": {"a": 7.419, "c": 19.314}, "sites": [["Ag", "6c", 0, 0, 0.342], ["Mn", "9d", 0.5, 0, 0.5], ["Cl", "6c", 0, 0, 0.0946], ["Cl", "18h", 0.1596, 0.8404, 0.2415]], "relaxed_in": "r²SCAN+U (U = 1.7 eV on Mn)", "starting_structure": "a calculated one, made by putting other elements into a structure from the Materials Project or the Crystallography Open Database and relaxing it with the learned potential PET-OMat"}, "values": {"filled_shells": {"Ag 4d": {"electrons_per_atom": 9.9, "centre_eV": -1.52, "lower_mark_eV": -3.1, "upper_mark_eV": -0.5}, "Mn 3d": {"electrons_per_atom": 5.2, "centre_eV": -3.08, "lower_mark_eV": -4.5, "upper_mark_eV": -1.0}, "Cl 3p": {"electrons_per_atom": 5.6, "centre_eV": -2.8, "lower_mark_eV": -4.4, "upper_mark_eV": -0.7}}, "shares_within_0.3_eV_of_the_valence_band_top_percent": {"Cl 3p": 53, "Ag 4d": 35, "Mn 3d": 12, "the rest": 1}, "shares_within_0.3_eV_of_the_conduction_band_bottom_percent": {"Mn 3d": 28, "Cl 3p": 5, "the rest": 68}, "shares_of_the_highest_filled_state_percent": {"Cl 3p": 54, "Ag 4d": 32, "Mn 3d": 14, "the rest": 1}, "shares_of_the_lowest_empty_state_percent": {"Cl 3p": 3, "Mn 3d": 3, "the rest": 94}}, "ground_state": {"method": "r²SCAN+U", "program": "our DFT code", "energy_above_hull_meV_per_atom": 10, "magnetic_order": "antiferromagnetic"}, "notes_on_the_results": {"notes": ["The rest of the states lies in shells that aren't named, such as most elements' outer s, or in no orbital, as between the atoms. At the conduction-band bottom it is so large that the named shells are a poor description. Most metals' empty p shells aren't projected on, so their neighbours' counts and shares take in part of that weight."]}, "run_times": {"this_property": ["Our DFT code, r²SCAN+U single point with density of states (26 atoms, 4×4×4 k-mesh, 9×9×9 k-mesh for the density of states, spin-polarised): 3.4 min on 16 vCPUs (Intel Xeon)."]}}